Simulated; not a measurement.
{"material": "amorphous Cu₂₂.₅Nb₂₂.₅Ti₂₂.₅Zr₂₂.₅Co₁₀", "nominal_atomic_percent": {"Co": 10.0, "Cu": 22.5, "Nb": 22.5, "Ti": 22.5, "Zr": 22.5}, "how_its_cells_were_made": "The learned potential PET-OMat-S 1.0 cooled 6 melts of about 100 atoms (starting temperature 1800 to 2000 K) at 14 to 15 K/ps, with its pressure corrected to DFT's, to 45% of their starting temperature, and then to 300 K in a few ps. VASP, in r²SCAN at one k-point, with collinear spin from a ferromagnetic start, then relaxed each glass's atoms and volume at 0 K. So fast a quench leaves more disorder than a real glass has, and the composition may really crystallise or unmix.", "cell": "Number 3 of 6. One cell's values scatter about the glass's.", "atoms_in_the_cell": {"Co": 10, "Cu": 22, "Nb": 22, "Ti": 22, "Zr": 22}, "structure": {"method": "A learned potential's quench, relaxed in r²SCAN by VASP.", "cubic_cell_side_angstrom": 11.816, "positions_angstrom": {"Co": [[4.63, 4.47, 6.71], [9.35, 8.03, 7.33], [0.29, 2.42, 2.89], [6.69, 3.5, 5.61], [6.03, 5.9, 5.27], [3.67, 11.48, 0.68], [5.68, 3.96, 2.81], [7.3, 0.11, 2.36], [10.16, 7.53, 11.81], [2.92, 6.26, 1.56]], "Cu": [[7.95, 9.55, 2.4], [6.27, 10.27, 4.11], [7.45, 1.69, 9.65], [4.63, 8.88, 8.87], [1.5, 5.59, 8.68], [2.71, 3.0, 11.68], [2.98, 1.79, 9.12], [9.1, 3.81, 8.91], [1.72, 3.96, 4.29], [2.42, 9.58, 7.68], [11.04, 7.09, 5.33], [11.65, 6.96, 9.88], [10.1, 1.64, 8.62], [0.85, 10.73, 5.96], [5.51, 10.13, 10.87], [8.77, 11.47, 9.02], [0.44, 9.03, 3.17], [10.54, 10.27, 7.76], [10.21, 1.92, 4.2], [1.27, 6.01, 6.13], [11.56, 2.69, 6.99], [1.72, 0.88, 11.06]], "Nb": [[9.15, 3.3, 6.16], [6.63, 7.5, 7.22], [9.69, 3.61, 2.18], [9.8, 9.06, 9.92], [5.79, 0.44, 5.48], [7.94, 10.23, 6.68], [5.98, 11.62, 8.42], [4.68, 8.2, 4.59], [7.75, 4.92, 3.63], [1.18, 6.5, 3.58], [7.37, 2.7, 1.07], [8.81, 11.34, 4.2], [3.5, 8.25, 11.8], [6.85, 4.07, 10.34], [0.47, 4.81, 1.84], [8.47, 6.56, 9.42], [7.88, 1.35, 7.06], [10.88, 0.02, 10.86], [9.81, 0.87, 1.66], [11.78, 11.65, 3.52], [8.75, 5.91, 5.94], [10.36, 9.48, 5.09]], "Ti": [[2.03, 8.52, 5.26], [2.36, 7.72, 9.59], [11.03, 4.49, 4.61], [5.32, 2.39, 7.71], [4.94, 9.77, 6.56], [2.92, 8.46, 2.51], [6.82, 4.79, 7.81], [7.76, 5.43, 0.7], [0.09, 2.41, 0.59], [10.39, 0.4, 6.17], [1.14, 1.58, 5.04], [0.44, 9.47, 10.38], [3.18, 4.03, 2.28], [7.54, 2.06, 3.88], [0.65, 7.59, 0.74], [7.21, 9.25, 9.26], [4.99, 4.54, 0.45], [9.48, 2.35, 11.07], [2.28, 1.38, 2.1], [0.2, 8.27, 7.52], [2.07, 5.46, 11.37], [3.77, 5.65, 4.44]], "Zr": [[10.31, 9.8, 1.36], [1.36, 10.66, 1.04], [9.99, 6.76, 2.56], [7.72, 8.19, 0.16], [10.88, 5.44, 7.73], [3.2, 0.36, 6.87], [4.93, 1.53, 10.98], [3.18, 10.82, 9.94], [7.77, 8.03, 4.47], [5.4, 9.94, 1.64], [5.61, 6.79, 10.24], [4.01, 4.41, 9.38], [4.18, 2.63, 4.77], [3.73, 6.8, 7.17], [3.21, 11.06, 3.99], [5.54, 6.81, 2.26], [5.11, 1.29, 2.25], [0.63, 0.17, 8.37], [0.5, 3.12, 9.68], [10.42, 5.09, 11.32], [2.29, 3.64, 6.96], [7.78, 11.51, 11.61]]}}, "density": {"method": "The volume that VASP's r²SCAN gave after the learned potential's quench.", "known_error": "Against 31 measured amorphous metals it was 3% high on average, and its root-mean-square error in a change was 9%.", "g_per_cm3": 7.14}}